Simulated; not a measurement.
{"formula": "GaAl3N4", "space_group": "Pm", "property": "point defect", "of": {"defect": "N on Al's site", "site": ["Al", "1b", 0.9992, 0.5, 0.4989]}, "method": {"name": "r²SCAN supercell at one k-point, searched from several starting structures in PBEsol, corrected for its size, and set against HSE06's band edges", "program": "VASP 6.6.1, with our DFT code for the band edges and the permittivity, and pydefect 0.10.1 for the correction", "known_error": "This sort of defect wasn't checked systematically, but donors' levels deeper than 0.1 eV were 0.4 eV from measured ones on average, and anion vacancies' 0.6 eV; formation energies were 0.5 eV off for Schottky and Frenkel pairs, nearly all in halides, and a like calculation of neutral oxygen vacancies was 0.8 eV off."}, "notes": ["N₂ is taken as no richer than at 1000 K and 1 bar, and all else is at 0 K.", "The remaining notes are on the crystal's structure and ground state.", "The gap in r²SCAN is typically 20 to 30% too narrow, by our tests."], "caution": "Some of these results are doubtful; see the notes after them.", "values": {"host_band_gap_eV": 4.93, "stable_charges": null, "transition_levels": [{"charges": "+2/+1", "above_valence_band_eV": 1.14, "below_conduction_band_eV": 3.79}, {"charges": "+1/0", "above_valence_band_eV": 2.23, "below_conduction_band_eV": 2.7}, {"charges": "0/-1", "above_valence_band_eV": 2.77, "below_conduction_band_eV": 2.16}, {"charges": "-1/-2", "above_valence_band_eV": null, "below_conduction_band_eV": null}, {"charges": "-2/-3", "above_valence_band_eV": null, "below_conduction_band_eV": null}], "formation_energy_with_fermi_level_at_valence_band_top_eV": {"+2": 5.61, "+1": 6.75, "0": 8.98, "-1": 11.75, "-2": null, "-3": 19.36, "-4": 24.65}, "formation_energy_with_fermi_level_in_mid_gap_eV": 8.98, "growth_for_these_energies": {"favours_the_defect": "most", "chemical_potentials_from_elements_at_0_K_eV": {"N": -1.03, "Al": -2.23}, "in_equilibrium_with": ["N₂ gas at 1000 K and 1 bar", "solid GaN from the Materials Project"]}, "opposite_growth": {"chemical_potentials_from_elements_at_0_K_eV": {"N": -1.31, "Al": -1.96}, "in_equilibrium_with": ["elemental Ga", "solid AlN from the Materials Project"], "adds_to_formation_energy_eV": 0.55}, "unpaired_electrons": {"+2": 0, "+1": 1, "0": 0, "-1": 1, "-2": 0, "-3": 1}, "capture_of_a_carrier": {"charge_before": 1, "captures": "electron", "zero_phonon_line_eV": 2.7, "relaxation_energy_eV": 0.9, "mean_phonon_energy_meV": 59, "huang_rhys_factor": 15.4, "classical_barrier_to_nonradiative_capture_eV": 0.89, "emission_peak_if_radiative_eV": 1.79, "emission_width_at_300_K_eV": 0.6}}, "structure": {"cell": {"a": 5.038, "b": 3.125, "c": 5.411, "beta": 90.04}, "sites": [["Ga", "1a", 0, 0, 0], ["Al", "1a", 0.4985, 0, 0.3346], ["Al", "1b", 0.4988, 0.5, 0.8313], ["Al", "1b", 0.9992, 0.5, 0.4989], ["N", "1a", 0.3888, 0, 0.9999], ["N", "1a", 0.8761, 0, 0.3403], ["N", "1b", 0.3768, 0.5, 0.4991], ["N", "1b", 0.8741, 0.5, 0.8255]], "relaxed_in": "r²SCAN", "starting_structure": "a calculated one from the Materials Project"}, "ground_state": {"method": "r²SCAN", "program": "our DFT code", "energy_above_hull_meV_per_atom": 4, "magnetic_order": "none"}, "notes_on_the_results": {"notes": ["Charges from +2 to −4 were calculated, in a supercell of 64 atoms whose images lie 9.7 Å apart. There, at one mean-value k-point, away from Γ, VASP relaxed 27 defect structures with PBEsol, and then, with r²SCAN, the best at each charge that the defect held. A relaxation stops, often at its first step in the second functional, once it is predicted to gain under 4 meV more in the first or 8 meV in the second, and that gain is counted. One that runs out of steps may have up to 50 meV left. The size correction (after Kumagai and Oba) uses a static permittivity of 8.1 to 9.4 by axis. Of three sites it is on the one that is lowest at a charge of +2, by 0.25 and 0.49 eV in PBEsol. Its other charges were started only there, and on another site its levels may differ.", "Aligned by the mean electrostatic potential, HSE06's valence-band top lies 0.64 eV below r²SCAN's, and its conduction-band bottom 0.13 eV above r²SCAN's, whose gap is 4.16 eV with the supercell's settings. Unless it is said below, a deep level stays put while those edges move, so its depth changes by that edge's shift.", "At a charge of +2, it has 4 N at 1.52 to 1.60 Å, where Al had 4 N at 1.88 to 1.90 Å. At a charge of +1, with one unpaired electron and 76% of the atoms' spin on two N, it has 3 N at 1.47 to 1.50 Å, where Al had 4 N at 1.88 to 1.90 Å (of which 1 N is now 2.45 Å away), and lies 0.3 Å off the site. At a charge of 0, it has 3 N at 1.52 to 1.57 Å, where Al had 4 N at 1.88 to 1.90 Å (of which 1 N is now 2.76 Å away). At a charge of −1, with one unpaired electron and 68% of the atoms' spin on one N, it has 2 N at 1.46 Å, where Al had 4 N at 1.88 to 1.90 Å (of which 2 N are now 2.68 to 2.94 Å away), and lies 0.9 Å off the site. At a charge of −3, with one unpaired electron and 65% of the atoms' spin on one N, it has 1 N at 1.42 Å, where Al had 4 N at 1.88 to 1.90 Å (of which 3 N are now 2.62 to 3.29 Å away), and lies 1.4 Å off the site.", "These energies put the crystal 4 meV per atom above its competing phases of other formulas, which is within the functional's error, so it is taken as level with them, which narrows the chemical potentials' range or fixes them.", "At a charge of +1 the defect can capture an electron from the conduction-band bottom, which frees 2.70 eV. The atoms then move, by 2.2 amu^½ Å in mass-weighted distance, and give 0.90 eV to phonons, so the emission peaks at 1.79 eV. Of that relaxation, 0.23 eV is the correction for the cell's size, mostly for the ions' polarisation beyond it. The motion and its forces are only those within the cell. By the forces that set off that motion, the phonons' mean energy is 59 meV, and so the Huang–Rhys factor is 15. That makes the band 0.54 eV wide at half its height in the cold, and 0.60 eV at 300 K. The two states' parabolas cross 0.89 eV up, which is the classical barrier to capture without light. Any error in HSE06's gap passes into these energies. Stiff modes rule the phonons' mean energy, so the Huang–Rhys factor is a lower bound. In our tests in GaN, this method's emission peaks were 0.15 to 0.9 eV too low.", "The closed shell at a charge of −2 came out unstable beside a stable open one, from whose structure it wasn't started. So a lower form or spin of it may have been missed, and its energy and levels aren't settled. A separate search, for the crystal's doping limits, found this defect lower, with a formation energy at the valence-band top of 19.14 eV at a charge of −3, though perhaps on another site. So a stable charge or a level may be missing or wrong here.", "These numbers aren't settled, and are only for information. The charges that came out stable are +2, +1, 0, −1 and −3. With the Fermi level at the valence-band top, the formation energy came out at 15.71 eV at a charge of −2. Counted from the valence-band top, the runs put the level (−1/−3) at 3.80 eV.", "The size correction reaches 4.3 eV, so the energy at a charge of −3 and −4 is less sure. Its structure at a charge of −2 isn't described here, and may differ by bonds that are broken or made. Only the nearest neighbours are listed, so longer bonds may be left out. HSE06 often makes so wide a gap too narrow, by a few tenths of an eV or, in the widest, by over 2 eV, so levels may lie further from one edge or both than is given, and one just inside the true gap may be missed. The edges' error also passes into the formation energies of charged states, and of those with a shallow or localised carrier.", "Another form of this crystal is 3 meV per atom lower, so this one may be unstable to a distortion that this supercell can't hold."]}, "run_times": {"this_property": ["Our DFT code, r²SCAN single point (8 atoms, 108 k-points): 5 s on 4 vCPUs (AMD EPYC 9R45).", "Our DFT code, HSE06 single point with band energies (8 atoms, 72 k-points, bands at 2 k-points): 32 s on 16 vCPUs (Intel Xeon).", "Our DFT code, r²SCAN single point with band energies (8 atoms, 216 k-points, bands at 4 k-points): 9 s on 4 vCPUs (Intel Xeon Platinum 8375C).", "Our DFT code, r²SCAN DFPT Γ-point phonons, permittivity and Born charges with their ground state (8 atoms, 108 k-points, further k-points of its own for the field's response): 11 s on 16 vCPUs (Intel Xeon).", "pydefect, finite-size charge corrections, 29 runs: 2 s each on 4 vCPUs (Intel Xeon), summing to 58 s.", "Its runs, timed or not, include those on the perfect crystal, and any on an element, but not those behind its hull of competing phases."]}}